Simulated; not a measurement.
{"formula": "LaAgCu2F8", "space_group": "I-4", "property": "band gap", "method": {"name": "HSE06, without phonons or spin–orbit coupling", "program": "dft", "known_error": "In our tests on 44 magnetic insulators of 3d metals, HSE06 missed the measured gap, mostly an edge of absorption, by 0.7 eV on average, and was usually too wide."}, "notes": ["The least direct gap is taken within one spin.", "HSE06's band edges were sought on its k-mesh, at points where the ground state's bands lie at or near their edges, and where its own levels pointed to a narrower gap. So a place that symmetry doesn't fix is usually taken from those bands, and is only rough.", "Excitations within a partly filled d shell can absorb light far below this gap.", "Coordinates of k are in the reciprocal axes of the conventional cell.", "The remaining notes are on the crystal's structure and ground state.", "r²SCAN can choose the wrong magnetic order, or give one to a crystal that really has none."], "caution": "The crystal's structure or ground state is in some doubt; see the notes after the results.", "values": {"band_gap_eV": 3.75, "gap_type": "between opposite spins", "valence_top_at": "zone-boundary point k = (0, 0, 1)", "conduction_bottom_at": "Γ", "least_direct_gap_eV": 3.88, "least_direct_gap_at": "near k = (0.25, 0.25, 1)", "sizes_of_the_largest_moments_within_atomic_spheres_μB": {"Cu": 0.81}}, "structure": {"cell": {"a": 5.692, "c": 10.18}, "sites": [["Ag", "2a", 0, 0, 0], ["La", "2c", 0, 0.5, 0.25], ["Cu", "2b", 0, 0, 0.5], ["Cu", "2d", 0, 0.5, 0.75], ["F", "8g", 0.1172, 0.2984, 0.4541], ["F", "8g", 0.1398, 0.7918, 0.7898]], "relaxed_in": "r²SCAN", "starting_structure": "a calculated one from the Alexandria database"}, "ground_state": {"method": "r²SCAN", "program": "dft", "energy_above_hull_meV_per_atom": 92, "band_gap_eV": 1.32, "magnetic_order": "ferromagnetic", "kind_of_order_is_decided_in_this_method": false}, "notes_on_the_results": {"notes": ["The valence top is in the majority spin, and the conduction bottom in the other.", "The remaining notes are on the crystal's structure and ground state.", "The magnetic order is undecided, since the lowest states are too close to rank with confidence.", "The gap depends on the order: in r²SCAN and on the same k-points, another state, with opposed spins and no net moment, has a gap that is 0.12 eV wider."]}, "run_times": {"this_property": ["HSE06 single point with band energies (12 atoms, 4×4×4 k-mesh, bands at 2 k-points, spin-polarised): 46 s on 16 vCPUs (AMD EPYC)."]}}